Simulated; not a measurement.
{"formula": "Rb6VP4", "space_group": "P6_3mc", "property": "electric field gradients and quadrupole couplings", "method": {"name": "r²SCAN+rVV10", "program": "dft", "known_error": "In our tests on 74 crystals, none a known magnet or with a U, 83 quadrupole couplings lay typically 10% from the measured ones, but small ones can be far off, and in four salts with nearly degenerate d orbitals Fe's Mössbauer splittings were mostly 1.6 to 3 times too large."}, "notes": ["The gradients are for atoms at rest. Vzz is the tensor's principal value of largest size. A coupling is the size of eQVzz/h, for the isotope's tabulated quadrupole moment Q (Stone, IAEA, INDC(NDS)-0833, 2021). A site's number counts its element's sites in the structure's order.", "The gradients are those of the magnetic state, whose order, uneven filling of the orbitals or slight distortion can give a site a gradient or an asymmetry that the structure's symmetry forbids. Where it makes a site's atoms differ, the largest is given. An NQR line leaves out the hyperfine field of that order, which would split it.", "The remaining notes are on the crystal's structure and ground state.", "r²SCAN+rVV10 can give a metal moments that are too large, or that the real one lacks, and can choose the wrong order."], "structure": {"cell": {"a": 10.269, "c": 8.292}, "sites": [["Rb", "6c", 0.1445, 0.8555, 0], ["Rb", "6c", 0.4666, 0.5334, 0.3131], ["V", "2b", "1/3", "2/3", 0.7081], ["P", "2b", "1/3", "2/3", 0.9809], ["P", "6c", 0.211, 0.789, 0.6206]], "relaxed_in": "r²SCAN+rVV10", "starting_structure": "a calculated one from the Alexandria database"}, "values": {"sites": {"Rb1": {"Vzz_1e21_V_per_m2": 4.33, "asymmetry": 0.16, "isotope": "87Rb", "quadrupole_coupling_size_MHz": 14.0, "highest_NQR_line_MHz": 7.02}, "Rb2": {"Vzz_1e21_V_per_m2": -7.76, "asymmetry": 0.21, "isotope": "87Rb", "quadrupole_coupling_size_MHz": 25.0, "highest_NQR_line_MHz": 12.6}, "V": {"Vzz_1e21_V_per_m2": 0.03}, "P1": {"Vzz_1e21_V_per_m2": -3.49, "asymmetry": 0.0}, "P2": {"Vzz_1e21_V_per_m2": -2.97, "asymmetry": 0.08}}}, "ground_state": {"method": "r²SCAN+rVV10", "program": "dft", "energy_above_hull_meV_per_atom": 8, "magnetic_order": "ferromagnetic"}, "notes_on_the_results": {"notes": ["By Löwdin's projections, V's d orbitals hold 3.78 electrons, and dxy + dx²−y² − (dxz + dyz)/2 − dz² is −0.01, with z along the axis of Vzz. These counts move charge from anions to cations, so they compare only between sites with like neighbours, and to about 0.03 electron. A positive imbalance makes Vzz more positive, but uneven p orbitals, which aren't counted, often outweigh it.", "At Rb1, Rb2, P1 and P2, a coarser mesh of k-points may change the gradient by up to a quarter, or by 0.04 × 10²¹ V/m² where it is small.", "At V the asymmetry comes out as 0.00, with Vzz along c (towards a neighbouring P), and 51V's coupling and highest NQR line as 0.033 and 0.007 MHz. Only Vzz is given as a value, and it shows only that the gradient is near zero, since in a metal so small a one may be mostly the k-mesh's noise.", "The remaining notes are on the crystal's structure and ground state.", "The ground state's Fermi level lies about 0.3 eV below a gap of about 0.5 eV, with 2 holes between them for every 22 atoms."]}, "run_times": {"this_property": ["r²SCAN+rVV10 single point with electric field gradients, 2 runs (22 atoms, spin-polarised): 1.8 min (150 k-points) and 4.7 min (392 k-points) on 16 vCPUs (Intel Xeon).", "r²SCAN+rVV10 single point (22 atoms, 6×6×6 k-mesh, spin-polarised): 3.8 min on 16 vCPUs (Intel Xeon).", "Together these used 2.8 vCPU-hours."]}}